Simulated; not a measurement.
{"formula": "TiNb4S8", "space_group": "P6_3/mmc", "property": "band gap", "method": {"name": "HSE06, without phonons or spin–orbit coupling", "program": "dft", "known_error": "In our tests HSE06 left no gap in two magnets that are measured to have one of about 1 eV or more."}, "notes": ["The calculation keeps the crystal's symmetry, so it could miss a gap that needs orbitals or charges to order, or atoms to pair."], "caution": "Some of these results are doubtful; see the notes after them.", "structure": {"cell": {"a": 6.679, "c": 12.288}, "sites": [["Ti", "2a", 0, 0, 0], ["Nb", "2b", 0, 0, 0.25], ["Nb", "6h", 0.4945, 0.989, 0.25], ["S", "4f", "1/3", "2/3", 0.1207], ["S", "12k", 0.1667, 0.3334, 0.6219]], "relaxed_in": "r²SCAN", "starting_structure": "a calculated one from the Materials Project"}, "values": {"band_gap_eV": 0.0, "sizes_of_the_largest_moments_within_atomic_spheres_μB": {"Ti": 0.75}}, "ground_state": {"method": "r²SCAN", "program": "dft", "energy_above_hull_meV_per_atom": 0, "band_gap_eV": 0.0, "magnetic_order": "ferromagnetic", "kind_of_order_is_decided_in_this_method": false}, "notes_on_the_results": {"notes": ["Neither spin has a gap at the Fermi level in HSE06.", "HSE06's state is the lower of two that were found with the d or f orbitals filled differently, by 6 meV per atom.", "HSE06's run for the gap ends with other moments than the ground state's: the net moment per formula unit goes from 0.09 to 0.48 μB and the moment on one Ti goes from 0.12 to 0.75 μB.", "The remaining notes are on the crystal's structure and ground state.", "The magnetic order is undecided, since the lowest states are too close to rank with confidence. DFT often gives a metal weak moments that the real one lacks, so this one's may not be real."]}, "run_times": {"this_property": ["HSE06 single point with band energies, 2 runs (26 atoms, 48 k-points, bands at 4 k-points, spin-polarised): 5.8 to 6.9 min each on 32 vCPUs.", "PBEsol+U single point, 4 runs (26 atoms, 18 k-points, spin-polarised): 49 s to 1.7 min each on 4 vCPUs (AMD EPYC), summing to 5.6 min.", "PBEsol+U single point, 2 runs (26 atoms, 18 k-points, spin-polarised): 88 s to 1.7 min each on 16 vCPUs (AMD EPYC).", "PBEsol+U search for the lowest filling of the orbitals (26 atoms, 18 k-points, spin-polarised, light settings): 18 min on 4 vCPUs (AMD EPYC).", "Together these used 9.2 vCPU-hours."]}}